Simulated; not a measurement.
{"formula": "NbVAs2", "space_group": "Pnma", "property": "magnetic ordering temperature, exchange couplings and magnons", "method": {"name": "r²SCAN linear response, with a classical Monte Carlo", "program": "The DFT code and UppASD 6.0.2"}, "notes": ["The spins are turned slightly, with all the electrons free to relax, and the energy is mapped on E = −Σ J e·e over pairs of unit vectors, so a positive J favours parallel spins.", "The Curie–Weiss temperature is much rougher than an ordering temperature, and can have the wrong sign where couplings compete.", "A coupling's neighbours are the number of such pairs that an atom of its first site has, on average."], "caution": "Some of these results are doubtful; see the notes after them.", "structure": {"cell": {"a": 5.974, "b": 3.432, "c": 12.975}, "sites": [["Nb", "4c", -0.0034, 0.25, 0.1661], ["V", "4c", 0.0084, 0.25, 0.4136], ["As", "4c", 0.1691, 0.25, 0.6994], ["As", "4c", 0.1919, 0.25, 0.9658]], "relaxed_in": "r²SCAN", "starting_structure": "a calculated one from the Open Quantum Materials Database"}, "values": {"neel_temperature_K": 284, "mean_field_temperature_K": 684, "curie_weiss_temperature_K": -644, "model_keeps_the_order": true, "magnon_bandwidth_meV": 241, "fastest_magnon_speed_km_per_s": 71, "mean_spins_with_what_they_induce_μB": {"V": 1.35}, "chief_couplings": [{"pair": "V–V", "distance_Å": 2.82, "neighbours": 2, "spins": "opposed", "J_meV": -81.4}, {"pair": "V–V", "distance_Å": 3.43, "neighbours": 2, "spins": "parallel", "J_meV": -8.4}, {"pair": "V–V", "distance_Å": 5.62, "neighbours": 2, "spins": "opposed", "J_meV": -3.4}, {"pair": "V–V", "distance_Å": 5.97, "neighbours": 2, "spins": "parallel", "J_meV": 6.9}, {"pair": "V–V", "distance_Å": 6.22, "neighbours": 4, "spins": "opposed", "J_meV": -2.0}, {"pair": "V–V", "distance_Å": 6.89, "neighbours": 4, "spins": "parallel", "J_meV": 2.0}]}, "ground_state": {"method": "r²SCAN", "program": "dft", "energy_above_hull_meV_per_atom": 83, "magnetic_order": "antiferromagnetic"}, "notes_on_the_results": {"notes": ["In this calculation it is a metal.", "All of one atom's couplings add up to: V +177 meV. In such a sum each counts as positive where it favours this order. The model fades them out between 12 and 24 Å, and each sum is of the faded ones, though the chief couplings are given whole. In the model, parallel spins lie 172 meV per spin above this order, with the structure held.", "In the model this order is stable against every small turn, so no spiral, canting or other order lies lower.", "The magnons are from linear spin-wave theory without anisotropy. The long waves' speed in the slowest direction couldn't be settled. The higher magnons would be broadened by the electrons' spin flips.", "The response is on a k-mesh of 392 points, with a smearing of 0.1 eV.", "A metal's distant couplings converge slowly. In our test on 142 metals of up to 16 atoms, by the force theorem, a k-mesh 1.5 times as fine, with the couplings faded out by 36 Å, changed the mean-field temperature by a median 1%. It changed those stiffnesses and magnon speeds that we would give as values by a median 3%, and one in ten by over 14%, and it reversed the order's stability against small turns in 9 of the metals.", "The remaining notes are on the crystal's structure and ground state.", "Only some starts reach its moments, and DFT often gives such a metal moments that the real one lacks, so this one's may not be real.", "The ground state's bands, in r²SCAN, touch or overlap only slightly, and that functional can close a real gap."]}, "run_times": {"this_property": ["r²SCAN single point (16 atoms, 64 k-points, spin-polarised, light settings): 29 s on 4 vCPUs (Intel Xeon).", "r²SCAN single point with exchange couplings (16 atoms, 392 k-points, spin-polarised): 17 min on 16 vCPUs (Intel Xeon).", "UppASD, classical Heisenberg Monte Carlo temperature scan with the model's ground state and spin waves (4 spins and 1,732 couplings per cell, supercells of some thousands of spins): 18 min on 2 vCPUs (AMD EPYC).", "Together these used 5.2 vCPU-hours."]}}